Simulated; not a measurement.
{"formula": "Cs2LiMoF6", "space_group": "Fm-3m", "property": "magnetic ordering temperature, exchange couplings and magnons", "method": {"name": "r²SCAN+U (U = 2.7 eV on Mo) fit to collinear orders' energies, with a classical Monte Carlo", "program": "The DFT code and UppASD 6.0.2", "known_error": "On oxides and fluorides with a U it was mostly too low, and came within a quarter of the measured ordering temperature for 7 of 9 in our first test but only 1 of 11 in a second, where it gave 0.1 to 2 times the measured one, and it was far too high for a ferromagnetic iodide."}, "notes": ["These values belong to the calculated collinear order, which may well not be the real one, and another order would have others.", "The couplings are from the energies of collinear orders, with the relaxed crystal held. 10 runs were made, in cells of up to 40 atoms. The k-meshes have 16 to 36 points.", "The model leaves out anisotropy, which can hold a collinear order against a small gain.", "The Curie–Weiss temperature is much rougher than an ordering temperature, and can have the wrong sign where couplings compete.", "A coupling's neighbours are the number of such pairs that an atom of its first site has, on average.", "With the same couplings, quantum spins S would have mean-field and Curie–Weiss temperatures (S + 1)/S times as large as these classical ones.", "With a U the couplings and magnons may still be too strong. Classical spins order too low, which can hide that in the temperature.", "The remaining notes are on the crystal's structure and ground state.", "The gap in r²SCAN+U may be too narrow, but a U on Mo or W can also open a gap in a crystal that is really a metal.", "r²SCAN+U can choose the wrong magnetic order, or give one to a crystal that really has none."], "caution": "Some of these results are doubtful; see the notes after them.", "values": {"neel_temperature_K": 0.18, "mean_field_temperature_K": 0.57, "curie_weiss_temperature_K": -1.7, "model_keeps_the_order": false, "magnon_bandwidth_meV": null, "mean_spins_with_what_they_induce_μB": {"Mo": 3.0}, "chief_couplings": [{"pair": "Mo–Mo", "distance_Å": 6.12, "neighbours": 12, "spins": "67% opposed", "J_meV": -0.04}, {"pair": "Mo–Mo", "distance_Å": 8.65, "neighbours": 6, "spins": "parallel", "J_meV": 0.0}]}, "structure": {"cell": {"a": 8.653}, "sites": [["Cs", "8c", 0.25, 0.25, 0.25], ["Li", "4a", 0, 0, 0], ["Mo", "4b", 0.5, 0.5, 0.5], ["F", "24e", 0.2588, 0, 0]], "relaxed_in": "r²SCAN+U (U = 2.7 eV on Mo)", "starting_structure": "a calculated one from the Alexandria database"}, "ground_state": {"method": "r²SCAN+U", "program": "dft", "energy_above_hull_meV_per_atom": 3, "magnetic_order": "antiferromagnetic", "kind_of_order_is_decided_in_this_method": false}, "notes_on_the_results": {"notes": ["They are fitted to E = −Σ J e·e over pairs of unit vectors, so a positive J favours parallel spins. There are 2 couplings, out to 8.7 Å, which take in those of longer bonds. The fit misses the energies by 0.00 meV per spin, where those energies span 0.30 meV per spin.", "All of one atom's couplings add up to: Mo +0.15 meV. In such a sum each counts as positive where it favours this order. In the model, parallel spins lie 0.29 meV per spin above this order, with the structure held.", "Cooled in UppASD, the model ends in a spiral or canted state, under 0.01 meV per spin below this order. That gain is 0.8% of the cooled state's energy. In that state the Mo–Mo pairs at 6.12 Å that are opposed in this order have a mean cosine of −0.50, and the Mo–Mo pairs at 6.12 Å that are parallel in this order have a mean cosine of 0.00.", "In a classical Monte Carlo (UppASD) the cooled state orders at 0.18 K, against 0.57 K in mean field. That state isn't the collinear order that was calculated, but is nearly level with it and has no net moment either, so its temperatures are taken for the crystal's. Couplings that oppose this order cancel 51% of those that favour it. The Monte Carlo's figure is sensitive to errors in that share.", "The remaining notes are on the crystal's structure and ground state.", "The magnetic order is undecided, since the lowest states are too close to rank with confidence."]}, "run_times": {"this_property": ["r²SCAN+U single point, 6 runs (spin-polarised): from 22 s (20 atoms, 32 k-points) to 53 s (40 atoms, 16 k-points) on 4 vCPUs (Intel Xeon), summing to 3.6 min.", "r²SCAN+U single point, 4 runs (40 atoms, spin-polarised): from 12 s (16 k-points) to 24 s (18 k-points) on 16 vCPUs (Intel Xeon), summing to 70 s.", "UppASD, classical Heisenberg Monte Carlo temperature scan with the model's ground state (2 spins and 18 couplings per cell, supercells of some thousands of spins): 21 s on 16 vCPUs (AMD EPYC).", "Together these used 39 vCPU-minutes."]}}